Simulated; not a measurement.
{"material": "amorphous Al₉₃Si₇ oxide", "nominal_atomic_percent": {"Al": 36.69, "O": 60.55, "Si": 2.76}, "how_its_cells_were_made": "The learned potential PET-MAD-S 1.6 cooled 6 melts of about 99 atoms (starting temperature 3100 to 3400 K) at 69 to 75 K/ps, with its pressure corrected to DFT's, to 45% of their starting temperature, and then to 300 K in a few ps. VASP, in r²SCAN+rVV10 without spin, then relaxed each glass's atoms and volume at 0 K. Springs kept the hot anions from pairing. So fast a quench leaves more disorder than a real glass has, and the composition may really crystallise or unmix.", "cell": "Number 5 of 6. One cell's values scatter about the glass's.", "atoms_in_the_cell": {"Al": 36, "O": 60, "Si": 3}, "structure": {"method": "A learned potential's quench, last relaxed in r²SCAN+rVV10 by our DFT code.", "cubic_cell_side_angstrom": 10.278, "positions_angstrom": {"Al": [[8.81, 8.43, 8.7], [0.07, 6.46, 7.86], [4.46, 9.95, 3.28], [1.1, 9.33, 7.0], [7.37, 9.02, 2.17], [2.11, 0.77, 1.71], [7.79, 6.3, 5.56], [3.41, 7.86, 1.7], [5.36, 1.97, 8.29], [5.17, 1.79, 5.58], [0.17, 0.61, 9.36], [7.84, 0.92, 10.01], [3.91, 9.7, 6.5], [3.15, 6.5, 9.35], [6.47, 4.37, 3.5], [2.52, 7.47, 4.72], [7.42, 5.87, 9.07], [9.24, 3.3, 8.28], [5.74, 8.85, 10.1], [7.07, 4.12, 6.9], [1.46, 1.43, 4.71], [3.46, 6.26, 6.78], [6.83, 1.64, 2.44], [1.99, 4.38, 8.15], [2.2, 1.6, 7.19], [10.07, 7.43, 4.73], [5.97, 7.55, 7.38], [8.28, 2.08, 5.14], [6.28, 6.35, 1.57], [7.01, 10.19, 7.05], [2.96, 4.08, 5.13], [3.91, 2.6, 2.79], [6.25, 3.69, 0.57], [5.34, 7.5, 4.18], [3.28, 3.14, 10.04], [8.84, 5.99, 2.35]], "O": [[8.1, 0.33, 2.72], [9.87, 1.27, 4.49], [8.68, 6.53, 4.0], [5.67, 6.07, 3.23], [3.72, 8.07, 3.54], [7.71, 4.07, 8.71], [1.14, 8.19, 5.63], [1.17, 6.67, 3.8], [2.7, 9.37, 7.93], [9.46, 6.53, 6.28], [0.12, 5.33, 1.93], [5.51, 9.29, 7.25], [6.95, 5.92, 7.35], [4.43, 9.96, 9.71], [5.16, 1.19, 2.68], [7.24, 2.22, 0.82], [1.8, 2.75, 5.8], [6.38, 7.42, 5.58], [4.38, 3.06, 4.55], [5.08, 7.63, 0.98], [2.67, 6.28, 1.76], [9.01, 6.63, 9.1], [4.53, 0.18, 4.98], [2.95, 2.32, 1.22], [6.23, 5.41, 0.04], [0.22, 4.53, 8.1], [2.86, 4.82, 9.73], [6.01, 8.9, 3.25], [1.95, 6.32, 7.93], [2.25, 2.63, 8.67], [6.84, 9.88, 0.7], [0.26, 8.28, 8.16], [8.26, 9.07, 7.16], [2.55, 1.39, 3.38], [3.7, 7.96, 6.02], [6.82, 0.98, 8.52], [6.95, 1.01, 5.67], [2.73, 7.99, 10.18], [6.81, 7.85, 9.05], [9.38, 2.01, 9.46], [5.78, 2.97, 6.9], [0.4, 0.5, 2.09], [9.63, 8.92, 3.78], [8.62, 3.04, 6.58], [5.0, 2.94, 9.7], [9.08, 9.85, 9.79], [3.27, 5.86, 5.05], [7.03, 4.73, 5.19], [4.49, 6.74, 8.18], [7.52, 4.86, 2.07], [0.65, 0.7, 7.68], [4.07, 1.27, 7.2], [2.09, 0.23, 5.86], [3.27, 4.44, 6.94], [3.25, 9.67, 1.89], [5.32, 3.65, 2.14], [1.76, 0.22, 10.16], [7.82, 7.39, 1.64], [7.38, 2.71, 3.73], [2.22, 4.18, 3.39]], "Si": [[9.65, 0.13, 3.24], [2.92, 9.49, 9.53], [1.56, 5.51, 2.66]]}}, "density": {"method": "The volume that VASP's r²SCAN+rVV10 gave after the learned potential's quench.", "known_error": "It was 4% from the measured density (root mean square) in 45 oxide glasses and dense films.", "g_per_cm3": 3.08}, "thermal_conductivity": {"method": "Calculated by the harmonic theory of Allen and Feldman, in r²SCAN+rVV10 without spin, by our plane-wave PAW DFT code. That relaxed the cell's atoms again at its volume, to 0.003 eV/Å, and found its force constants by perturbation theory, at 500 eV and Γ. They were interpolated to 4×4×4 wavevectors, with the long-ranged forces of the Born charges. A mode's diffusivity sums its couplings to the others by the heat flux, and we gave that sum's delta function a Gaussian's standard deviation of 1.6 meV, which is four spacings of the lower half of the modes. The modes have Bose–Einstein statistics, and the structure is frozen at every temperature. Anharmonicity, the long free paths of sound waves, any electrons' heat and a film's interfaces are left out.", "known_error": "It usually reads low, and it failed its check on films. For about 55 bulk oxide glasses at room temperature, it gave a median 0.8 of the measured value, and 0.65 to 1.1 for eight in ten. About a quarter of those were measured as diffusivities, which we multiplied by our own heat capacities. For 19 oxide and nitride films the median was 0.8 too, but that range was 0.5 to 1.6, and it predicted the changes between one laboratory's films no better than assuming none. In–Zn and In–Ga–Zn oxides read 0.45 to 0.75, and no oxide of Hf or Zr could be checked. Other temperatures are nearly unchecked, and the cold values can be much lower still, as Si₃N₄'s was at 100 K.", "at_300_k_w_per_m_k": 1.45, "along_x_y_and_z_at_300_k_w_per_m_k": [1.43, 1.57, 1.36], "by_temperature_w_per_m_k": {"100 K": 0.513, "150 K": 0.839, "200 K": 1.1, "250 K": 1.3, "300 K": 1.45, "400 K": 1.64, "500 K": 1.76, "600 K": 1.83}}, "dielectric_response": {"method": "Perturbation theory in r²SCAN+rVV10 by our DFT code, on a shifted 2×2×2 mesh, with the ions' part from the harmonic modes at Γ. One soft mode can dominate that part in a cell.", "known_error": "These weren't themselves checked against measurements. In 356 oxide cells both constants were a median 2% above those of a method in VASP, whose static constant erred by about 25% against measured oxides. That one was 1.6 to 1.8 times too high for five of nine films with much La or Zr, and only 0.4 to 0.6 of the four highest measured constants, those of Nb₂O₅, SrTa₂O₆, LaLuO₃ and a bismuth borate.", "electronic_dielectric_constant": 2.73, "static_dielectric_constant": 8.56, "mean_born_charges_e": {"Al": 2.77, "O": -1.82, "Si": 3.15}}, "run_times": ["r²SCAN+rVV10 relaxation, perturbation theory with a field and Allen–Feldman sums in our DFT code (99 atoms): 322 s on 16 vCPUs (AMD EPYC)."]}